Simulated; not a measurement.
{"formula": "URe2", "space_group": "Cmcm", "property": "relaxed structure and formation energy", "method": {"name": "r²SCAN", "program": "dft", "known_error": "On compounds of Pa to Cm in our tests, with or without rVV10, it missed over 50 measured formation enthalpies by 0.07 to 0.08 eV per atom and 147 volumes by 2.2% on average."}, "notes": ["A learned potential took the relaxation's first steps, and DFT finished it. No distortion of lower symmetry was looked for, except any that an order of spins or orbitals brings, so the crystal may be unstable against one.", "The values with spin–orbit coupling rest on a further run, with no atom moved and the spins started along c. All the others leave it out. With Pa to Cm we haven't tested the coupling's effect on the formation energy against measurement, and it can differ much between functionals and between programs.", "The hull is built from a list of measured and predicted phases of these elements, in the same method. Most of those were relaxed by a learned potential and then loosely by DFT, which in a few left the potential's cell as it was.", "In our tests the cohesive energies of 22 transition metals missed by 0.4 eV per atom on average, and a compound carries its elements' errors in proportion.", "In our tests the cohesive energies of Th to Cm missed by up to 1 eV per atom.", "The states at the Fermi level are averaged over about 0.1 eV.", "A label such as Re1 counts that element's sites, in the structure's order.", "The formation energy is relative to α-U and hcp Re.", "A partly filled 5f shell has several states in r²SCAN, and a calculation can end in one that is up to 0.1 eV per atom above the lowest, with another gap and another ranking of the magnetic orders. In our tests, r²SCAN's volumes for metals with moments on uranium ran from 4% too small to 7% too large. An order of the 5f electrons can distort a crystal far more here than it really does: in our tests it strained a cubic one by 3.5%.", "The moments on uranium are the spins alone, without the orbital moment, which opposes the spin and is usually as large or larger. The real moments on uranium, and their order, may be quite different, and in many such metals they vanish.", "Uranium has no stable isotope, so this crystal is radioactive.", "DFT can miss strong correlation in the 5f bands of uranium, so the real states at the Fermi level may be quite different.", "r²SCAN can give a metal moments that are too large, or that the real one lacks, and can choose the wrong order."], "caution": "Some of these results are doubtful; see the notes after them.", "values": {"formation_energy_eV_per_atom": -0.033, "energy_above_hull_meV_per_atom": 0, "cohesive_energy_eV_per_atom": 6.88, "band_gap_eV": 0.0, "states_at_fermi_level_per_eV_per_atom": 1.18, "unenhanced_sommerfeld_coefficient_mJ_per_K2_per_mol_of_atoms": 2.78, "density_g_per_cm3": 18.56, "volume_Å3_per_atom": 18.2, "magnetic_order": "ferromagnetic", "kind_of_order_is_decided_in_this_method": false, "net_moment_μB_per_formula_unit": 1.64, "formation_energy_with_spin_orbit_eV_per_atom": -0.077, "band_gap_with_spin_orbit_eV": 0.0, "states_at_fermi_level_with_spin_orbit_per_eV_per_atom": 1.36, "dimensions_of_bonding": 3, "is_polar": false, "nearest_neighbours_Å": {"Re–Re": 2.54, "U–Re": 2.94}, "neighbours": {"U": "12 Re at 2.94 to 3.33 Å and 4 U (1 at 3.10, 1 at 3.13 and 2 at 3.48 Å)", "Re1": "6 Re (2 at 2.64 and 4 at 2.71 Å) and 6 U (2 at 2.94 and 4 at 3.32 Å) [icosahedron]", "Re2": "6 Re (2 at 2.54, 2 at 2.64 and 2 at 2.68 Å) and 6 U (2 at 3.05 and 4 at 3.33 Å) [icosahedron]", "Re3": "6 Re at 2.54 to 2.97 Å and 6 U (2 at 3.02, 2 at 3.07 and 2 at 3.19 Å) [icosahedron]"}, "lowest_mixture_of_other_formulas": [{"formula": "U2Re", "space_group": "P-3m1", "share_of_atoms": 0.5, "formation_energy_eV_per_atom": -0.01, "structure_is_from": "Alexandria"}, {"formula": "Re", "share_of_atoms": 0.5}], "energy_above_that_mixture_meV_per_atom": -28}, "measured": ["Measured at an unlisted temperature: a = 5.600 Å, b = 9.180 Å and c = 8.460 Å (Hatt, Acta Crystallographica 14, 119, 1961; COD 2310214). The relaxed volume is 0.4% larger. In the measured cell, the relaxed fractional coordinates put every atom within 0.10 Å of its measured place.", "Measured: volume 18.12 Å³/atom (diffraction)."], "structure": {"cell": {"a": 5.883, "b": 8.63, "c": 8.604}, "sites": [["U", "8f", 0, 0.3338, 0.068], ["Re", "4a", 0, 0, 0], ["Re", "4c", 0, 0.8223, 0.25], ["Re", "8g", 0.2472, 0.5804, 0.25]], "relaxed_in": "r²SCAN", "before_relaxation": {"source": "a calculated one from the Materials Project", "space_group": "P6_3/mmc", "cell": {"a": 5.525, "c": 8.265}, "sites": [["U", "4f", "1/3", "2/3", 0.0893], ["Re", "2a", 0, 0, 0], ["Re", "6h", 0.8286, 0.6572, 0.25]]}}, "notes_on_the_results": {"notes": ["The crystal's relaxation began in space group P6_3/mmc with 12 atoms in the primitive cell, and didn't keep that symmetry.", "Another structure of this formula, one built by analogy with a form of UMn₂, in space group Imma, lies 10 meV per atom above the crystal.", "The magnetic order is undecided, since an order that lay near or below parallel spins in rougher runs has no final run on this structure.", "Spin–orbit coupling's change in the states at the Fermi level is so large that it may come from a sharp peak in the density of states, and is then unreliable."]}, "run_times": {"relaxation_and_ground_state": ["The learned potential PET-OMat, first guess at the structure, which DFT may not use (12 atoms): 7 s on 4 vCPUs (Intel Xeon).", "r²SCAN single point, 8 runs (12 atoms): from 22 s (48 k-points, spin-polarised) to 3.0 min (245 k-points, spin-polarised, light settings) on 4 vCPUs (AMD EPYC), summing to 12 min.", "r²SCAN single point, 18 runs (spin-polarised): from 66 s (12 atoms, 600 k-points) to 18 min (24 atoms, 300 k-points) on 16 vCPUs (AMD EPYC), summing to 84 min.", "r²SCAN relaxation, 9 runs (spin-polarised): from 1.7 min (12 atoms, 245 k-points, 7 steps) to 55 min (24 atoms, 300 k-points, 16 steps) on 16 vCPUs (AMD EPYC), summing to 3.4 h.", "r²SCAN single point with band energies (12 atoms, 384 k-points, bands at 202 k-points, spin-polarised): 2.1 min on 16 vCPUs (AMD EPYC).", "r²SCAN single point with density of states (12 atoms, 108 k-points, 864-point k-mesh for the density of states, spin-polarised): 68 s on 16 vCPUs (AMD EPYC).", "r²SCAN+SOC single point with density of states (12 atoms, 108 k-points, 864-point k-mesh for the density of states): 7.6 min on 16 vCPUs (AMD EPYC).", "Together these used 80 vCPU-hours."]}}